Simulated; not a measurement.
{"formula": "BaAu2GeSe2S2", "space_group": "C2", "property": "infrared spectrum", "method": {"name": "r²SCAN+rVV10, from the harmonic vibrations at Γ and the Born charges, with the response to a field in r²SCAN", "program": "dft", "known_error": "In our tests of r²SCAN on 200 measured infrared and Raman lines of 41 crystals, half of the frequencies were within 1.6% and nine in ten within 7%, soft ones worst, but no intensity was compared with a measurement."}, "notes": ["By symmetry, the optical modes are 10A + 11B, seen in both Raman and infrared spectra.", "Only a few kinds of bond are examined in naming a mode's motion, so it may also stretch others.", "The lines are at their harmonic, transverse frequencies. Stability away from Γ wasn't calculated. Intensities are areas, averaged over directions and for a mole of the formula as it's written. A relative one has the largest as 100. Brackets give the direction of the field that is absorbed. Only the main shares of the kinetic energy are given.", "The values leave out spin–orbit coupling."], "caution": "The crystal's structure or ground state is in some doubt; see the notes after the results.", "values": {"infrared_active_lines": 21, "strongest_line_cm-1": 346, "its_intensity_km_per_mol": 284, "total_intensity_km_per_mol": 1249, "highest_polar_longitudinal_frequency_cm-1": 379, "lines": [{"frequency_cm-1": 32, "symmetry": "A (∥ b)", "relative_intensity": 6, "raman_active": true, "kinetic_energy": "Ba 55%, Au 21%, Se 18%"}, {"frequency_cm-1": 34, "symmetry": "B (⊥ b)", "relative_intensity": 8, "raman_active": true, "kinetic_energy": "Ba 54%, Au 26%"}, {"frequency_cm-1": 51, "symmetry": "A (∥ b)", "relative_intensity": 0, "raman_active": true, "kinetic_energy": "Au 85%"}, {"frequency_cm-1": 62, "symmetry": "B (⊥ b)", "relative_intensity": 5, "raman_active": true, "kinetic_energy": "Au 45%, Ba 42%"}, {"frequency_cm-1": 70, "symmetry": "B (⊥ b)", "relative_intensity": 3, "raman_active": true, "kinetic_energy": "Au 78%"}, {"frequency_cm-1": 75, "symmetry": "B (⊥ b)", "relative_intensity": 8, "raman_active": true, "kinetic_energy": "Se 30%, Ge 28%, Au 21%"}, {"frequency_cm-1": 83, "symmetry": "A (∥ b)", "relative_intensity": 0, "raman_active": true, "kinetic_energy": "Au 99%"}, {"frequency_cm-1": 110, "symmetry": "B (⊥ b)", "relative_intensity": 15, "raman_active": true, "kinetic_energy": "Ge 35%, Ba 32%, S 19%"}, {"frequency_cm-1": 116, "symmetry": "A (∥ b)", "relative_intensity": 12, "raman_active": true, "kinetic_energy": "Se 75%, Ba 16%"}, {"frequency_cm-1": 129, "symmetry": "B (⊥ b)", "relative_intensity": 15, "raman_active": true, "kinetic_energy": "Se 52%, S 23%, Ba 18%"}, {"frequency_cm-1": 135, "symmetry": "A (∥ b)", "relative_intensity": 0, "raman_active": true, "kinetic_energy": "Se 39%, Ge 38%, Au 15%"}, {"frequency_cm-1": 165, "symmetry": "A (∥ b)", "relative_intensity": 7, "raman_active": true, "kinetic_energy": "S 87%"}, {"frequency_cm-1": 177, "symmetry": "B (⊥ b)", "relative_intensity": 53, "raman_active": true, "kinetic_energy": "S 67%, Se 20%"}, {"frequency_cm-1": 206, "symmetry": "A (∥ b)", "relative_intensity": 5, "raman_active": true, "kinetic_energy": "Se 77%, Au 19%"}, {"frequency_cm-1": 207, "symmetry": "B (⊥ b)", "relative_intensity": 9, "raman_active": true, "kinetic_energy": "Se 77%, Au 16%"}, {"frequency_cm-1": 232, "symmetry": "A (∥ b)", "relative_intensity": 24, "raman_active": true, "kinetic_energy": "Se 57%, Ge 30%"}, {"frequency_cm-1": 275, "symmetry": "B (⊥ b)", "relative_intensity": 45, "raman_active": true, "kinetic_energy": "Ge 61%, Se 38%"}, {"frequency_cm-1": 311, "symmetry": "A (∥ b)", "relative_intensity": 30, "raman_active": true, "kinetic_energy": "S 89%", "motion": "stretches Au–S"}, {"frequency_cm-1": 314, "symmetry": "B (⊥ b)", "relative_intensity": 30, "raman_active": true, "kinetic_energy": "S 84%", "motion": "stretches Au–S"}, {"frequency_cm-1": 346, "symmetry": "A (∥ b)", "relative_intensity": 100, "raman_active": true, "kinetic_energy": "S 79%, Ge 20%", "motion": "stretches Ge–S"}, {"frequency_cm-1": 368, "symmetry": "B (⊥ b)", "relative_intensity": 63, "raman_active": true, "kinetic_energy": "S 67%, Ge 33%", "motion": "stretches Ge–S"}]}, "structure": {"cell": {"a": 11.365, "b": 6.527, "c": 7.835, "beta": 134.06}, "sites": [["Ba", "2a", 0, 0, 0], ["Au", "4c", 0.1785, 0.01, 0.669], ["Ge", "2b", 0, 0.4956, 0.5], ["Se", "4c", 0.1701, 0.7068, 0.8442], ["S", "4c", 0.1604, 0.3089, 0.489]], "relaxed_in": "r²SCAN+rVV10", "starting_structure": "a calculated one from the Open Quantum Materials Database"}, "ground_state": {"method": "r²SCAN+rVV10", "program": "dft", "energy_above_hull_meV_per_atom": 31, "magnetic_order": "none"}, "notes_on_the_results": {"notes": ["The Born charges, as means over directions and each element's atoms, are 2.90 for Ba, 0.42 for Au, 2.66 for Ge, −1.48 for Se and −1.72 for S. A line's dipole needn't follow from the mean Born charges, since their principal values run from 2.25 to 3.41 for Ba, from −0.03 to 0.88 for Au, from 1.76 to 3.44 for Ge, from −1.84 to −1.14 for Se and from −2.28 to −1.35 for S.", "The remaining notes are on the crystal's structure and ground state.", "At its size, the gap in r²SCAN+rVV10 is typically 20 to 40% too narrow, by our tests, and can be under half the real one."]}, "run_times": {"this_property": ["r²SCAN+rVV10 finite-difference Γ-point phonons with their ground state (8 atoms, 108 k-points): 2.5 min on 16 vCPUs (Intel Xeon).", "r²SCAN DFPT permittivity and Born charges with their ground state (8 atoms, 108 k-points, further k-points of its own for the field's response): 44 s on 16 vCPUs (Intel Xeon).", "Together these used 52 vCPU-minutes."]}}